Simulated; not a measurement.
{"formula": "SrCoAl4", "space_group": "Pmma", "property": "optical response and colour of a metal", "method": {"name": "r²SCAN", "program": "dft", "known_error": "In our tests on 21 metals, its reflectance near 633 nm missed the measured one by 4 percentage points in the median, but by 19 to 28 in copper, TiN and AuAl₂, and in an earlier test by 38 in VN."}, "notes": ["The spectrum is that of independent particles, without local fields or spin–orbit coupling. The free electrons' damping isn't calculated, but taken as 0.1 eV. The transitions between bands are smeared by 0.1 eV, and their lifetimes, which would smooth peaks and dips, are left out.", "A reflectance is a flat surface's at normal incidence, and the colour is that of its mirror reflection in daylight. They and ε are means over polarisations. The film is free-standing and has that mean ε, and the sunlight is AM1.5G. The sphere is far smaller than the wavelength, and a value for a range is a mean over photon energy.", "The lowest plasmon is taken as the first energy at which ε₁ rises through zero with an ε₂ under 2, or under 5 if that zero is sharp. The strongest peak of energy loss can lie far higher. Over 8 eV ε₁ often grazes zero, so the plasmon can be many eV wide, and another zero could have counted. Its energy hasn't been tested against measurement.", "The remaining notes are on the crystal's structure and ground state.", "r²SCAN puts the magnetic metals Cr, Fe and Co too low in energy beside many of their compounds, so one that has been made can seem unstable, most of all where that element is among its competing phases."], "values": {"unscreened_plasma_energy_of_free_electrons_eV": 3.62, "least_unscreened_plasma_energy_over_polarisations_eV": 3.1, "polarisation_of_plasmon_and_onset": "along b", "lowest_plasmon_eV": 14.13, "interband_onset_eV": null, "reflectance_percent": {"450 nm": 53, "550 nm": 54, "633 nm": 55, "650 nm": 55}, "permittivity_at_633_nm": {"ε1": 4.9, "ε2": 25}, "interband_ε2": {"0.5 eV": 16, "0.75 eV": 14, "1 eV": 16, "1.25 eV": 21, "1.5 eV": 24, "2 eV": 25, "3 eV": 17, "5 eV": 7.2}, "colour_CIELAB": {"L*": 79, "a*": 0, "b*": 1, "C*": 1}, "sunlight_absorbed_by_an_opaque_piece_percent": 47, "daylight_through_a_10_nm_film_percent": 20, "width_of_hyperbolic_range_eV": 0.0, "absorption_of_a_small_sphere_in_water_um2_per_um3": {"400 to 700 nm": 13, "700 to 1350 nm": 4.2}, "mean_interband_ε2_from_800_to_2500_nm": 18}, "structure": {"cell": {"a": 7.782, "b": 3.972, "c": 7.32}, "sites": [["Sr", "2e", 0.25, 0, 0.4014], ["Co", "2e", 0.25, 0, 0.8343], ["Al", "2a", 0, 0, 0], ["Al", "2f", 0.25, 0.5, 0.0507], ["Al", "4j", 0.0746, 0.5, 0.7332]], "relaxed_in": "r²SCAN", "starting_structure": "a calculated one, made by putting other elements into a structure from the Materials Project or the Crystallography Open Database and relaxing it with the learned potential PET-OMat"}, "ground_state": {"method": "r²SCAN", "program": "dft", "energy_above_hull_meV_per_atom": 26, "magnetic_order": "none"}, "notes_on_the_results": {"notes": ["The free electrons' plasma energy is 3.62 eV (3.7 along a, 4.0 along b and 3.1 along c). The plasmon is given for light polarised along b, where the crystal conducts best. That polarisation's ε₁ first rises through zero at 0.89 eV, but with an ε₂ of 7.1 that is too damped to count as a plasmon. The lowest zero that is sharp, or has little loss, is the plasmon at 14.13 eV.", "Up to 8 eV, the mean ε₂ of the transitions between bands has a local peak of 26 at 1.8 eV. For light polarised along b, the ε₂ of the transitions between bands is already over 1 at 0.3 eV, the lowest energy that is looked at, so no onset is given. A clear window, in which it stays under 1 just above the plasmon, is looked for only where the plasmon lies under 5 eV.", "At 633 nm, by axis, ε is 5.4 + 28i along a, 9.7 + 24i along b and −0.33 + 24i along c. Depending on the polarisation, it reflects 56% along a, 52% along b and 57% along c, a contrast of 5 points.", "The absorption of a small sphere of it in water has no strong, clear peak between 0.5 and 5 eV, but rises to 71 μm² per μm³ by 5 eV. The sphere's plasmon needs ε₁ near −3.5 and a small ε₂.", "From 1.89 eV to 3.14 eV, ε₁ is negative for one polarisation and positive for another, and that is the widest of several such stretches. But to count as hyperbolic it has to be larger in size than ε₂ in both, and no such range is 0.05 eV wide. Within that stretch it comes nearest at 2.70 eV, where ε is −1.2 + 18i along a, 4.2 + 24i along b and −2.7 + 16i along c."]}, "run_times": {"this_property": ["r²SCAN single point with independent-particle optics (12 atoms, 270 k-points, 135-point k-mesh for the optics, 126 bands, k·p interpolation between the k-points): 1.7 min on 4 vCPUs (AMD EPYC)."]}}